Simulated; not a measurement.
{"formula": "Pt8GaSi2", "space_group": "C2/m", "property": "relaxed structure and formation energy", "method": {"name": "r²SCAN", "program": "our DFT code", "known_error": "On alloys and other crystals with few anions or none in our tests, it missed measured formation enthalpies by 0.05 eV per atom and volumes by 1.5% on average. Its competing phases and elements may have used any of our builds. Put on one zero, their energies agreed within 0.13 meV per atom in nine of ten, but about one magnetic run in fifty ended in another state."}, "notes": ["A learned potential took the relaxation's first steps, and DFT finished it. No distortion of lower symmetry was looked for, except any that an order of spins or orbitals brings, so the crystal may be unstable against one.", "The values with spin–orbit coupling rest on a further run, with no atom moved. All the others leave it out. In our tests on six compounds, our DFT code and VASP differed by 0.01 eV per atom on average in the coupling's effect on the formation energy.", "The hull is built from a list of measured and predicted phases of these elements, in the same method. Most of those were relaxed by a learned potential and then loosely by DFT, which in a few left the potential's cell as it was.", "In our tests the cohesive energies of 22 transition metals missed by 0.4 eV per atom on average, and a compound carries its elements' errors in proportion.", "The states at the Fermi level are averaged over about 0.1 eV.", "A label such as Pt1 counts that element's sites, in the structure's order.", "The formation energy is relative to fcc Pt, α-Ga and diamond Si.", "Our list of phases has no other structure of this formula, so none was compared."], "values": {"formation_energy_eV_per_atom": -0.536, "energy_above_hull_meV_per_atom": 77, "cohesive_energy_eV_per_atom": 5.77, "band_gap_eV": 0.0, "states_at_fermi_level_per_eV_per_atom": 0.37, "unenhanced_sommerfeld_coefficient_mJ_per_K2_per_mol_of_atoms": 0.87, "density_g_per_cm3": 15.73, "volume_Å3_per_atom": 16.19, "magnetic_order": "none", "formation_energy_with_spin_orbit_eV_per_atom": -0.495, "band_gap_with_spin_orbit_eV": 0.0, "states_at_fermi_level_with_spin_orbit_per_eV_per_atom": 0.37, "dimensions_of_bonding": 3, "is_polar": false, "nearest_neighbours_Å": {"Pt–Si": 2.39, "Pt–Ga": 2.46}, "neighbours": {"Pt1": "1 Si at 2.39 Å, 1 Ga at 2.50 Å and 6 Pt at 2.64 to 2.99 Å", "Pt2": "3 Si at 2.46 Å, 1 Ga at 2.46 Å and 6 Pt at 2.75 to 2.99 Å", "Pt3": "3 Si (1 at 2.42 and 2 at 2.45 Å) and 6 Pt at 2.72 to 2.87 Å", "Pt4": "1 Si at 2.42 Å, 2 Ga at 2.52 Å and 6 Pt at 2.72 to 3.02 Å", "Ga": "8 Pt (2 at 2.46, 2 at 2.50 and 4 at 2.52 Å) [cube]", "Si": "8 Pt at 2.39 to 2.46 Å [cube]"}, "shortest_distances_of_other_pairs_Å": {"Ga–Si": 3.89, "Si–Si": 3.93}, "lowest_mixture_of_other_formulas": [{"formula": "Pt5Si2", "space_group": "I4/m", "share_of_atoms": 0.636, "formation_energy_eV_per_atom": -0.69, "structure_is_from": "our own calculations"}, {"formula": "Pt3Ga", "space_group": "P4/mbm", "share_of_atoms": 0.364, "formation_energy_eV_per_atom": -0.48, "structure_is_from": "the Materials Project"}], "energy_above_that_mixture_meV_per_atom": 77}, "structure": {"cell": {"a": 12.913, "b": 4.037, "c": 6.918, "beta": 98.99}, "sites": [["Pt", "4i", 0.0594, 0, 0.6734], ["Pt", "4i", 0.1928, 0, 0.0683], ["Pt", "4i", 0.3165, 0, 0.4378], ["Pt", "4i", 0.437, 0, 0.7966], ["Ga", "2a", 0, 0, 0], ["Si", "4i", 0.2469, 0, 0.7429]], "relaxed_in": "r²SCAN", "before_relaxation": {"source": "a calculated one from the Alexandria database", "space_group": "C2/m", "cell": {"a": 13.06, "b": 4.064, "c": 6.973, "beta": 99.03}, "sites": [["Pt", "4i", 0.0597, 0, 0.6727], ["Pt", "4i", 0.1925, 0, 0.0679], ["Pt", "4i", 0.3164, 0, 0.4372], ["Pt", "4i", 0.4372, 0, 0.7952], ["Ga", "2a", 0, 0, 0], ["Si", "4i", 0.2473, 0, 0.7429]]}}, "notes_on_the_results": {"notes": ["No lower state came from starting with parallel spins."]}, "run_times": {"relaxation_and_ground_state": ["The learned potential PET-MAD, first guess at the structure, which DFT may not use (11 atoms): 16 s on 4 vCPUs (Intel Xeon).", "Our DFT code, r²SCAN single point, 2 runs (11 atoms): 21 s (200 k-points, light settings) and 29 s (60 k-points, spin-polarised) on 4 vCPUs (Intel Xeon).", "Our DFT code, r²SCAN single point, 3 runs (11 atoms): from 6 s to 11 s (both of those: 200 k-points, spin-polarised, light settings) on 16 vCPUs, summing to 26 s.", "Our DFT code, r²SCAN relaxation, 2 runs (11 atoms, 5 steps): 21 s (216 k-points) and 21 s (576 k-points) on 16 vCPUs.", "Our DFT code, r²SCAN single point with band energies (11 atoms, 270 k-points, bands at 366 k-points): 14 s on 16 vCPUs (AMD EPYC).", "Our DFT code, r²SCAN single point with density of states (11 atoms, 135 k-points, 1,080-point k-mesh for the density of states): 8 s on 16 vCPUs (AMD EPYC).", "Our DFT code, r²SCAN+SOC single point with density of states (11 atoms, 135 k-points, 1,080-point k-mesh for the density of states): 59 s on 16 vCPUs (Intel Xeon).", "Together these used 44 vCPU-minutes."]}}